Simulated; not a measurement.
{"material": "amorphous Si₅₆B₄₄ oxide", "family": "silicate glasses and oxynitrides", "design": {"base": "Si", "second": "B", "second_percent": 44, "third": null, "third_percent": 0, "fourth": null, "fourth_percent": 0, "nitrogen": 0}, "nominal_atomic_percent": {"B": 15.83, "O": 64.03, "Si": 20.14}, "method": "One cell of this glass, which learned potentials quenched from the melt and DFT then relaxed. One cell's values scatter about the glass's. Springs kept the hot anions from pairing. So fast a quench leaves more disorder than a real glass has, and the composition may really crystallise or unmix. VASP then calculated the cells in r²SCAN+rVV10 at one k-point, without spin. A cell counts as relaxed if no force is over 0.15 eV/Å. A learned potential proposes how the ions follow a strain or a field, and directions in which it slides are pinned. That can leave one cell's modulus a fifth too high. The moduli are Voigt's averages, an upper bound. Neighbours are counted within 1.32 times the cation's usual distance to its three nearest anions, and their means are over the cations. The mean bond length averages each kind of bond's median. The formation energy is from the elements' crystals and molecules, whose runs had their own cutoff and k-meshes, with no correction. The electrons' responses are plain r²SCAN's. The spectrum is of independent electrons on a finer mesh, with the empty bands raised by HSE06's shift. Tauc's line is fitted where α is 30,000 to 200,000 per cm, and no gap is given where it ends well below the cells' lowest transitions. The index is at 633 nm, from ε∞ in a finite field, with that spectrum's dispersion.", "check_against_measurements": {"summary": "Against measurements on dense films and bulk glasses of oxides and oxynitrides, this method's mean error, and its root-mean-square error in a change, were: density 1% low and 5% (45 cases); Young's modulus 18% low and 21% (29 cases); index 1% high and 3% (34 cases); dielectric constant κ 3% low and 37% (76 cases); Tauc gap 13% low and 23% (31 cases, and 1 with no value). Over amorphous materials of all sorts, they were 1% high and 2% for 50 bond lengths, and 1% high and 13% for 53 coordination numbers. No formation energy or thermal conductivity was compared.", "properties": {"density": {"bar": "met", "least_change_taken_as_resolved": "12%"}, "Young's modulus": {"bar": "missed, with an error in a change of 21% (23% among films), against a bar of 11% and 64% for predicting no change", "least_change_taken_as_resolved": "26%"}, "refractive index": {"bar": "missed, with an error in a change of 4.1% among films, against a bar of 3.5% and 19% for predicting no change", "least_change_taken_as_resolved": "7%"}, "dielectric constant κ": {"bar": "missed, with an error in a change of 37% (45% among films), against a bar of 15% and 90% for predicting no change", "least_change_taken_as_resolved": "57%"}, "Tauc gap": {"bar": "missed, with an error in a change of 23%, against a bar of 9% and 39% for predicting no change", "least_change_taken_as_resolved": "26%"}, "mean bond length": {"bar": "missed, with an error in a change of 2.7% among films, against a bar of 2% and 22% for predicting no change", "least_change_taken_as_resolved": "4%"}, "mean coordination number": {"bar": "missed, with an error in a change of 13% (15% among films), against a bar of 10% and 69% for predicting no change", "least_change_taken_as_resolved": "17%"}}}, "atoms_in_the_cell": {"B": 16, "O": 66, "Si": 21}, "density_g_per_cm3": 1.892, "youngs_modulus_gpa": 33.682, "mean_coordination": 3.568, "mean_bond_length_angstrom": 1.53, "formation_energy_ev_per_atom": -2.777, "bulk_modulus_gpa": 19.643, "shear_modulus_gpa": 13.87, "failures": [], "structure_from_the_learned_potential": {"cubic_cell_side_angstrom": 11.626, "positions_angstrom": {"B": [[8.779, 1.001, 6.129], [4.324, 3.404, 5.271], [10.397, 3.857, 10.823], [4.009, 10.706, 1.224], [3.692, 6.518, 2.538], [8.913, 9.713, 3.807], [1.54, 9.042, 0.677], [11.103, 1.491, 6.71], [5.774, 2.51, 0.492], [1.177, 0.084, 8.008], [9.995, 0.256, 0.588], [4.205, 3.721, 7.693], [7.62, 7.39, 8.782], [3.152, 10.233, 7.635], [3.418, 5.643, 4.869], [0.892, 6.221, 9.006]], "O": [[9.836, 3.979, 3.844], [6.666, 8.37, 9.002], [11.211, 2.519, 5.791], [2.209, 5.191, 11.294], [0.097, 6.92, 9.87], [2.008, 7.862, 0.148], [5.355, 11.014, 5.052], [1.749, 9.272, 2.019], [6.891, 1.046, 3.716], [3.263, 4.702, 7.695], [4.904, 8.489, 4.45], [8.719, 2.136, 5.36], [4.941, 9.85, 1.781], [0.13, 6.221, 0.845], [6.387, 8.205, 6.498], [4.655, 3.103, 6.565], [1.706, 6.868, 8.128], [3.326, 4.296, 5.001], [0.908, 11.308, 9.277], [3.795, 10.795, 11.509], [10.581, 9.602, 9.711], [9.984, 5.161, 10.81], [2.858, 6.497, 5.789], [7.026, 8.055, 1.82], [9.928, 0.757, 6.857], [0.918, 4.847, 9.054], [9.451, 2.897, 10.627], [7.088, 6.286, 8.187], [0.069, 3.492, 11.072], [5.877, 10.733, 9.952], [2.457, 6.112, 2.127], [2.137, 11.078, 7.268], [8.863, 1.0, 0.731], [3.518, 10.044, 8.947], [10.485, 1.459, 3.494], [0.81, 11.36, 3.396], [9.975, 10.537, 4.107], [5.684, 8.489, 11.334], [3.85, 9.599, 6.66], [7.739, 0.123, 6.086], [0.891, 9.948, 11.524], [4.331, 7.022, 8.057], [2.391, 2.846, 10.082], [6.943, 2.565, 11.413], [9.149, 8.465, 3.289], [10.659, 0.185, 11.034], [3.996, 0.896, 9.521], [4.102, 6.155, 3.773], [7.624, 10.124, 4.031], [5.737, 2.353, 1.83], [8.121, 9.573, 10.751], [8.911, 7.602, 9.113], [9.878, 7.758, 11.493], [0.566, 1.16, 7.436], [8.644, 5.929, 2.459], [7.135, 6.987, 4.178], [4.586, 2.599, 11.469], [4.717, 3.302, 8.889], [7.244, 3.768, 3.438], [2.899, 10.123, 4.294], [10.477, 11.179, 1.652], [4.974, 2.762, 4.278], [8.846, 3.541, 1.416], [4.515, 7.215, 1.701], [5.506, 6.084, 5.978], [3.174, 11.425, 2.042]], "Si": [[5.803, 6.939, 7.392], [10.848, 11.543, 3.18], [5.535, 8.396, 1.31], [8.625, 4.339, 2.799], [4.252, 9.826, 5.108], [3.029, 6.268, 7.398], [2.135, 10.561, 2.954], [10.092, 2.578, 4.603], [4.274, 11.016, 9.986], [6.883, 11.41, 4.73], [11.605, 10.658, 10.4], [8.494, 2.494, 0.233], [8.015, 7.363, 2.894], [3.953, 2.431, 10.003], [9.387, 8.683, 10.253], [6.244, 2.485, 3.35], [5.943, 7.44, 5.109], [6.579, 9.336, 10.298], [1.745, 6.354, 0.705], [10.823, 6.489, 11.176], [1.422, 4.076, 10.392]]}}, "structure_relaxed_by_dft": {"cubic_cell_side_angstrom": 11.687, "positions_angstrom": {"B": [[8.826, 0.995, 5.957], [4.638, 3.475, 5.59], [10.31, 3.882, 10.91], [3.97, 10.651, 1.14], [3.615, 6.548, 2.605], [8.964, 9.893, 3.548], [1.462, 9.041, 0.596], [11.117, 1.476, 6.695], [5.68, 2.547, 0.743], [1.148, 0.022, 7.952], [10.213, 0.337, 0.49], [4.32, 3.804, 8.015], [7.622, 7.31, 8.861], [3.209, 10.362, 7.531], [3.541, 5.666, 5.003], [0.895, 6.186, 9.125]], "O": [[9.975, 4.08, 3.861], [6.635, 8.282, 9.074], [11.249, 2.575, 5.859], [2.101, 5.122, 11.472], [0.066, 6.876, 9.969], [1.946, 7.825, 0.157], [5.392, 11.154, 4.79], [1.652, 9.353, 1.927], [6.965, 1.149, 3.475], [3.384, 4.786, 7.961], [5.091, 8.582, 4.427], [8.813, 2.14, 5.195], [4.922, 9.839, 1.729], [0.045, 6.234, 0.903], [6.495, 8.358, 6.589], [4.906, 3.258, 6.916], [1.725, 6.854, 8.272], [3.657, 4.317, 5.164], [0.87, 11.177, 9.171], [3.703, 10.622, 11.487], [10.518, 9.582, 9.69], [9.949, 5.2, 10.924], [2.874, 6.445, 5.925], [6.967, 7.992, 1.862], [9.945, 0.72, 6.723], [0.935, 4.809, 9.172], [9.308, 2.964, 10.735], [7.081, 6.266, 8.175], [11.608, 3.467, 11.123], [5.827, 10.671, 10.004], [2.373, 6.144, 2.2], [2.167, 11.19, 7.193], [9.052, 1.01, 0.753], [3.532, 10.11, 8.845], [10.746, 1.584, 3.478], [0.892, 11.401, 3.484], [9.994, 10.75, 3.851], [5.67, 8.407, 11.403], [3.964, 9.801, 6.548], [7.763, 0.146, 5.859], [0.809, 9.878, 11.436], [4.354, 7.16, 8.079], [2.32, 2.77, 10.309], [6.901, 2.397, 0.13], [9.218, 8.631, 3.06], [10.693, 0.137, 10.922], [3.954, 0.845, 9.68], [4.028, 6.229, 3.844], [7.663, 10.281, 3.754], [5.539, 2.8, 2.066], [8.076, 9.525, 10.802], [8.897, 7.527, 9.225], [9.909, 7.801, 11.57], [0.479, 1.102, 7.457], [8.732, 6.014, 2.468], [7.392, 7.189, 4.298], [4.531, 2.435, 0.026], [4.682, 3.313, 9.238], [7.361, 3.919, 3.537], [2.979, 10.048, 4.15], [10.916, 11.485, 1.522], [5.354, 2.728, 4.716], [8.902, 3.551, 1.501], [4.434, 7.221, 1.733], [5.578, 6.27, 5.978], [3.163, 11.431, 1.938]], "Si": [[5.839, 7.086, 7.439], [11.045, 0.044, 3.106], [5.493, 8.355, 1.323], [8.736, 4.43, 2.846], [4.349, 9.925, 4.979], [3.064, 6.308, 7.536], [2.142, 10.578, 2.889], [10.233, 2.656, 4.582], [4.226, 10.985, 10.001], [6.926, 11.554, 4.477], [11.602, 10.617, 10.32], [8.496, 2.473, 0.356], [8.099, 7.455, 2.877], [3.887, 2.352, 10.247], [9.364, 8.667, 10.311], [6.337, 2.655, 3.465], [6.136, 7.607, 5.171], [6.533, 9.276, 10.358], [1.665, 6.342, 0.77], [10.829, 6.506, 11.273], [1.337, 4.016, 10.533]]}}, "run_times": ["melt and quench on the learned potential PET-MAD-S 1.6, 5 runs (100 to 103 atoms): 2,860 to 8,639 s each on 4 vCPUs (AMD EPYC, Intel Xeon).", "r²SCAN+rVV10 relaxation in VASP, 6 runs (100 to 103 atoms): 281 to 1,478 s each on 16 vCPUs (AMD EPYC, Intel Xeon).", "r²SCAN response to a field in VASP, 4 runs (100 to 103 atoms): 679 to 1,328 s each on 16 vCPUs (AMD EPYC, Intel Xeon).", "r²SCAN response to a field in VASP (again, by damped steps, as the Born charges had missed their sum rule), 4 runs (100 to 103 atoms): 1,005 to 2,899 s each on 16 vCPUs (AMD EPYC, Intel Xeon).", "r²SCAN+rVV10 force constants in VASP, 4 runs (100 to 103 atoms): 400 to 661 s each on 16 vCPUs (AMD EPYC, Intel Xeon).", "r²SCAN+rVV10 elastic constants in VASP, 6 runs (100 to 103 atoms): 625 to 2,068 s each on 16 vCPUs (AMD EPYC, Intel Xeon).", "HSE06 levels in VASP, 4 runs (100 to 103 atoms): 73 to 115 s each on 16 vCPUs (AMD EPYC, Intel Xeon).", "r²SCAN optical spectrum in VASP, 4 runs (100 to 103 atoms): 391 to 436 s each on 16 vCPUs (Intel Xeon).", "melt and quench on the learned potential PET-MAD-S 1.6 (with VASP's single points, to correct its pressure) (100 atoms): 4,108 s on 4 vCPUs (AMD EPYC)."]}